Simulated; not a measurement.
{"formula": "CsNaRe2O8", "space_group": "P-3m1", "property": "refractive index and optical absorption", "method": {"name": "r²SCAN by independent particles, moved to HSE06's gap, without excitons, local fields, phonons or spin–orbit coupling", "program": "dft", "known_error": "In our tests on 54 crystals with direct gaps over 1.2 eV, it missed the refractive index measured below the gap by 3% on average, while Abbe numbers were about a quarter too high, and absorption near the edge was often only half the measured."}, "notes": ["If p, d or f levels of Re form a band edge, spin–orbit coupling mixes them, which can brighten a weak or forbidden transition, though not one that parity forbids.", "The onsets share the error of HSE06's gap. In our tests on 35 oxides of early transition metals to which it gave over 4 eV, HSE06's gap was always wider than the measured one, mostly an edge of absorption, by 1.0 eV on average.", "The remaining notes are on the crystal's structure and ground state.", "The gap in r²SCAN is typically 20 to 30% too narrow, by our tests."], "structure": {"cell": {"a": 6.044, "c": 8.046}, "sites": [["Cs", "1a", 0, 0, 0], ["Na", "1b", 0, 0, 0.5], ["Re", "2d", "1/3", "2/3", 0.2511], ["O", "2d", "1/3", "2/3", 0.0362], ["O", "6i", 0.1769, 0.8231, 0.3198]], "relaxed_in": "r²SCAN", "starting_structure": "a calculated one from the Alexandria database"}, "values": {"refractive_index_at_long_wavelengths": 1.7, "electronic_permittivity": 2.9, "refractive_index_at_589_nm": 1.73, "refractive_index_at_589_nm_by_polarisation": {"across c": 1.74, "along c": 1.73}, "birefringence_at_long_wavelengths": 0.005, "birefringence_at_589_nm": 0.006, "abbe_number": 33, "onset_of_direct_absorption_at_1_per_μm_eV": 6.11, "onset_above_band_gap_eV": 0.08, "onset_of_direct_absorption_at_10_per_μm_eV": 6.16, "direct_absorption_at_589_nm_per_μm": 0, "efficiency_of_an_ideal_solar_cell_0.5_μm_thick_by_direct_absorption_percent": 0.0}, "ground_state": {"method": "r²SCAN", "program": "dft", "energy_above_hull_meV_per_atom": 14, "magnetic_order": "none"}, "notes_on_the_results": {"notes": ["Every transition is moved up by 1.10 eV, which makes the least direct gap 6.05 eV, as in HSE06. The band gap in HSE06 is 6.03 eV, and without phonons nothing is absorbed between the two.", "The transition across r²SCAN's least direct gap, at Γ, is forbidden or nearly so: its Kane energy 2|p|²/m is under 0.01 eV. The first transition at that point whose mean Kane energy is 1 eV or more lies 0.09 eV higher.", "The polarisations' onsets lie close together: their spread, from where one reaches 1 per μm to where all do, is 0.02 eV.", "Up to 13 eV, the mean ε₂, smoothed by 0.1 eV, has 5 peaks, of which the lowest in energy and the most prominent are 7.9 at 6.4 eV, 4.4 at 8.6 eV, 4.7 at 10.6 eV and 4.1 at 12.0 eV."]}, "run_times": {"this_property": ["HSE06 single point with band energies (12 atoms, 18 k-points, bands at 3 k-points): 18 s on 16 vCPUs (Intel Xeon).", "r²SCAN single point with independent-particle optics (12 atoms, 100 k-points, 107 bands, k·p interpolation between the k-points): 33 s on 4 vCPUs (AMD EPYC).", "r²SCAN single point with independent-particle optics (12 atoms, 100 k-points, 1 k-point for the optics, 39 empty bands): 11 s on 4 vCPUs (AMD EPYC).", "Together these used 7.7 vCPU-minutes."]}}